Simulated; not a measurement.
{"formula": "BiScO3", "space_group": "Pcca", "property": "relaxed structure and formation energy", "method": {"name": "r²SCAN", "program": "dft", "known_error": "On oxides and halides in our tests, it missed measured formation enthalpies by 0.07 eV per atom and volumes by 1% on average. Its competing phases and elements may have used any of our builds. Put on one zero, their energies agreed within 0.13 meV per atom in nine of ten, but about one magnetic run in fifty ended in another state."}, "notes": ["A learned potential took the relaxation's first steps, and DFT finished it. No distortion of lower symmetry was looked for, except any that an order of spins or orbitals brings, so the crystal may be unstable against one.", "The values with spin–orbit coupling rest on a further run, with no atom moved. All the others leave it out. In our tests on four compounds of Pb, formation energies lay 0.12 eV per atom below measured enthalpies on average without the coupling, and 0.03 below with it.", "The hull is built from a list of measured and predicted phases of these elements, in the same method. Most of those were relaxed by a learned potential and then loosely by DFT, which in a few left the potential's cell as it was.", "In our tests the cohesive energies of 22 transition metals missed by 0.4 eV per atom on average, and a compound carries its elements' errors in proportion.", "Without spin–orbit coupling, which lowers free atoms of Tl, Pb, Bi and Po, the cohesive energy is too high.", "A label such as O1 counts that element's sites, in the structure's order.", "The formation energy is relative to rhombohedral Bi, hcp Sc (ferromagnetic in r²SCAN, unlike the real metal; the moments lower that metal by about 40 meV per Sc atom) and O₂ molecules.", "With spin–orbit coupling a gap in r²SCAN is usually too narrow, so it needn't be nearer the real one than the gap without."], "values": {"formation_energy_eV_per_atom": -2.482, "energy_above_hull_meV_per_atom": 89, "cohesive_energy_eV_per_atom": 5.45, "band_gap_eV": 2.79, "gap_is_direct": true, "least_direct_gap_eV": 2.79, "density_g_per_cm3": 6.63, "volume_Å3_per_atom": 15.12, "magnetic_order": "none", "formation_energy_with_spin_orbit_eV_per_atom": -2.393, "band_gap_with_spin_orbit_eV": 2.57, "least_direct_gap_with_spin_orbit_eV": 2.57, "dimensions_of_bonding": 3, "is_polar": false, "nearest_neighbours_Å": {"Sc–O": 1.99, "Bi–O": 2.18}, "neighbours": {"Bi": "6 O (2 at 2.18, 2 at 2.25 and 2 at 2.81 Å)", "Sc": "6 O (2 at 1.99, 2 at 2.02 and 2 at 2.80 Å) [ScO₄ tetrahedron, angles 102 to 125°]", "O1": "2 Sc at 1.99 Å (137° apart) and 2 Bi at 2.81 Å", "O2": "2 Sc at 2.02 and 2.80 Å and 2 Bi at 2.18 and 2.25 Å"}, "shortest_distances_of_other_pairs_Å": {"Bi–Bi": 3.53, "Bi–Sc": 3.64, "Sc–Sc": 3.7}, "lowest_mixture_of_other_formulas": [{"formula": "Bi2O3", "space_group": "P2_1/c", "share_of_atoms": 0.5, "formation_energy_eV_per_atom": -1.284, "structure_is_from": "the Materials Project"}, {"formula": "Sc2O3", "space_group": "Ia-3", "share_of_atoms": 0.5, "formation_energy_eV_per_atom": -3.857, "structure_is_from": "the Materials Project"}], "energy_above_that_mixture_meV_per_atom": 89}, "measured": ["Measured on ScBiO3 (C2): volume 13.73 Å³/atom (diffraction)."], "structure": {"cell": {"a": 5.447, "b": 5.465, "c": 10.159}, "sites": [["Bi", "4d", 0.25, 0, 0.1102], ["Sc", "4e", 0.25, 0.5, 0.373], ["O", "4c", 0, 0.3669, 0.25], ["O", "8f", 0.0642, 0.2289, 0.9652]], "relaxed_in": "r²SCAN", "before_relaxation": {"source": "a calculated one from the Open Quantum Materials Database", "space_group": "Pcca", "cell": {"a": 5.398, "b": 5.369, "c": 9.96}, "sites": [["Bi", "4d", 0.25, 0, 0.119], ["Sc", "4e", 0.25, 0.5, 0.3785], ["O", "4c", 0, 0.3574, 0.25], ["O", "8f", 0.0489, 0.2353, 0.969]]}}, "notes_on_the_results": {"notes": ["Through its 6 O, Bi shares edges with 2 Bi and 4 Sc, and corners with 2 Bi (Bi–O–Bi 89°) and 4 Sc. Through its 6 O, Sc shares edges with 4 Bi and 2 Sc, and corners with 4 Bi and 2 Sc (Sc–O–Sc 137°).", "Another structure of this formula, one from the Materials Project in space group C2/c, lies 64 meV per atom below the crystal. That structure has a formation energy of −2.545 eV per atom and 13.8 Å³ per atom, and is listed with 20 atoms in its primitive cell. On its own mesh of k-points, that structure's gap is 3.2 eV in r²SCAN.", "No moments survive from a start with parallel spins.", "The band gap is direct, at the zone-boundary point k = (0, 0.5, 0). Here k is in the reciprocal axes of the conventional cell.", "Without spin–orbit coupling, a wide gap in r²SCAN of an oxide of Bi is typically within about 10% of the measured edge of absorption."]}, "run_times": {"relaxation_and_ground_state": ["The learned potential PET-MAD, first guess at the structure, which DFT may not use (20 atoms): 14 s on 4 vCPUs (AMD EPYC).", "r²SCAN single point, 3 runs (20 atoms): from 10 s (18 k-points) to 25 s (144 k-points) on 4 vCPUs (AMD EPYC), summing to 53 s.", "r²SCAN relaxation (20 atoms, 36 k-points, 7 steps): 11 s on 16 vCPUs (AMD EPYC).", "r²SCAN single point with band energies (20 atoms, 36 k-points, bands at 72 k-points): 11 s on 16 vCPUs (AMD EPYC).", "r²SCAN single point with band energies (20 atoms, 36 k-points, bands at 11 k-points): 14 s on 4 vCPUs (AMD EPYC).", "r²SCAN+SOC single point with band energies, 2 runs (20 atoms, 18 k-points): 12 s (with a search for the band edges over many further k-points) and 14 s (bands at 12 k-points) on 16 vCPUs (AMD EPYC).", "Together these used 18 vCPU-minutes."]}}